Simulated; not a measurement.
{"property": "binding of a point defect to a dislocation", "host": "GaAs", "host_structure": "zinc-blende", "dislocation": "Lomer edge dislocation", "burgers_vector": "1/2⟨110⟩, 4.01 Å long", "line": "⟨110⟩", "glide_plane": "{001}", "core": "As core", "form": "5/7 ring (rings as seen along the line)", "defect": "Cr in place of Ga", "series": ["Substitutes for Ga, and its vacancy, at the Lomer edge dislocation (As core) in GaAs, by defect", "Cr in place of Ga at the dislocations of GaAs, by dislocation"], "definition": "The defect's energy in the perfect crystal less that at its best place found at the core, each over the same cell without it, so that a positive value means attraction. The defect is defined by the atoms added and removed, and may take any shape. The main value has the Fermi level 47% of the way up each method's own gap, which is about as near to the middle as the clean cores stay neutral in HSE06, and on each side the charge that HSE06 makes stable there, among those found. The cores' own bands keep their filling.", "cell": "A periodic cell of 560 atoms, 16.0 Å long along the line, has two straight dislocations of opposite sign. Each lies 20 Å from the nearest other, and the cell was strained to cancel its mean stress, except along the line. The two cores are chemically unlike, and can carry opposite charges, which shifts each one's electrostatic potential. One dislocation takes the defect.", "method": "Plane-wave PAW DFT in our DFT code, at 0 K, with no vibrations or spin–orbit coupling. Every run has a cutoff of 330 eV (the middle of its fade, and below the program's default for many elements), with our DFT code's larger frozen core for As, and Gaussian smearing of 0.01 eV. r²SCAN relaxed the structures, at its own lattice. The values in HSE06 and a dielectric-dependent r²SCAN hybrid (8.6% exact exchange, which is 1/ε∞ in r²SCAN) are single points on those. Each supercell's energy follows our DFT code's search for lower electronic states, magnetic ones included. The reference is a perfect supercell of 576 atoms with the same length along the line. Forces are under 0.02 eV/Å, at the k-point (¼, ¼, ¼). Charged cells have Kumagai and Oba's correction, with r²SCAN's static permittivity (a mean of 13.7), and the two cells are aligned by the potential at the atoms farthest from the cores. A charge counts only where our own test finds its carriers bound to the defect, and not spread through the cell or along a core. A carrier that only a hybrid's own relaxation would trap is missed.", "search": "At the core the learned potential PET-OMat made 56 relaxations, from unlike sites and from random leaps. At each charge of the main search another learned potential relaxed 36 starts. DFT relaxed 15 structures: the lowest of those and some sites picked for their strain or bonding, and at other charges its own lowest and some with a bond opened. The perfect crystal was searched likewise, with 5 in DFT.", "known_errors": "This kind of calculation missed its small check against measurements. In Si, r²SCAN binds neutral O 44% and neutral B 90% more strongly than measured, and neutral Au 53% more weakly, though measurements average over sites. A weaker check of sites, mostly against images of nitride alloys, passed with 9 of 10: in eight cases in GaN, AlN and diamond (four from one experiment) r²SCAN puts the solute on the observed side of the core, as its size alone would, and in GaN it picks the dislocation that gathers more Al, but not the one that gathers more Mg. Binding energies in other hosts, and the charge levels, are unchecked. In 15 repeats, a cell with 1.8 times the atoms changed r²SCAN's binding by 0.025 eV (3%) on average, and by up to 0.08 eV (20%) for a charged dopant in GaAs. In 5, a longer line changed it by 0.016 eV (1%) on average. In 29 random cases, two searches from different seeds, one twice as wide and neither with exchanges of atoms, gave main values within 0.05 eV in 25. For a vacancy and an interstitial in SiC they differed by 0.6 and 0.7 eV (19 and 66%). In 6 cases the energy at some charge differed by over 0.1 eV, so the other charges and the levels are less sure. On 67 bindings in 14 semiconductors, r²SCAN in VASP differed by 0.024 eV (2%) on average, and at most by 0.18 eV (43%), for Cu in InP. That leaves out five in which VASP ended in another spin state, and those in which it gave no value. In 58 tests of r²SCAN, PBEsol and RPBE on small cells, these settings gave forces within 0.5% of those at 600 eV with the default cores.", "doubts": ["A charged defect's binding here includes the electrostatic potential of a charged line, which depends on the distance to the other core, and in a real crystal on its screening.", "Some of these results are doubtful; see the notes after them."], "charge": {"at_the_core": -1, "in_the_perfect_crystal": -1}, "binding_energy_eV": {"r²SCAN": 1.18, "HSE06": 1.26, "dielectric-dependent r²SCAN hybrid": 1.27}, "by_charge": {"+1": {"r²SCAN at the core": "leaves holes in a band", "r²SCAN in the perfect crystal": "4 As at 2.43 Å, 2.0 μB"}, "0": {"r²SCAN at the core": "4 As at 2.40–2.50 Å, 3.0 μB", "r²SCAN in the perfect crystal": "4 As at 2.44–2.46 Å, 3.0 μB"}, "−1": {"r²SCAN at the core": "4 As at 2.54–2.68 Å, 4.0 μB", "r²SCAN in the perfect crystal": "4 As at 2.46–2.48 Å, 4.0 μB", "binding_eV": {"r²SCAN": 1.18, "HSE06": 1.26}}, "−2": {"r²SCAN at the core": "4 As at 2.56–2.63 Å, 5.0 μB, but not stable while the clean core is neutral, so the core itself may hold these carriers", "r²SCAN in the perfect crystal": "4 As at 2.47 Å, 5.0 μB, and metastable, as freeing carriers to a band gains 0.27 eV"}}, "charge_levels": {"about": "Transitions between the charges that count, in eV above the perfect crystal's valence edge, so with no shallow, hydrogen-like ones. HSE06 has only the charges that r²SCAN makes stable in or near its gap, at the core or in the crystal. The core's are given only within the window in which the clean core stays neutral, as judged by the clean array's bands and by opening a bond to trap two carriers.", "r²SCAN": {"crystal's_gap": 0.96, "in_the_perfect_crystal": {"+1/0": 0.17, "0/−1": 0.65}, "window": [0.24, 0.37], "at_the_core": "none found", "binding_eV_with_the_Fermi_level_at_the_window's_ends": [0.77, 0.9]}, "HSE06": {"crystal's_gap": 1.36, "in_the_perfect_crystal": {"+1/0": 0.09, "0/−1": 0.62}, "window": [0.28, 0.69], "at_the_core": "none found", "binding_eV_with_the_Fermi_level_at_the_window's_ends": [0.92, 1.26]}}, "structures_in_r²SCAN": {"about": "Of the main states. Atoms are given in Å from the guest, with z along the line, and at the core y normal to {001}. The crystal's nearest neighbours are 2.45 Å apart. A Löwdin charge depends on its basis, and suits only a comparison of the two places.", "clean_core": {"period_ang": 4.01, "in_8.02_ang_of_line": {"rings_of_3_4_5_or_7_atoms": {"5": 4, "7": 4}, "atoms_without_their_four_usual_neighbours": {"As bonded to 1 As and 3 Ga": 4}}, "shortest_and_longest_bonds_ang": {"Ga–As": [2.36, 2.66], "As–As": [2.49, 2.49]}, "least_and_greatest_bond_angle_deg": [93, 127]}, "at_the_core": {"ang_from_the_core's_middle": 3.2, "side": "away from the extra half-plane (stretched)", "clean_site's_Voronoi_volume_percent_over_the_crystal's": 18.9, "clean_site's_neighbours": {"As": 4}, "electron's_potential_energy_at_the_clean_site_over_the_far_atoms'_eV": -0.63, "nearest_atoms": "4 As at 2.54–2.68 Å", "ang_off_its_site": 0.12, "host_atoms_that_moved_over_0.3_bonds": 0, "Lowdin_charge_e": 0.87, "moment_added_to_the_cell_muB": 4.0, "guest's_Hirshfeld_moment_muB": 3.82, "charge_correction_eV": 0.05, "atoms": ["Cr 0.00 0.00 0.00", "As -0.01 -1.66 -1.92", "As 0.00 -1.66 1.92", "As 2.37 1.25 0.00", "As -2.38 1.25 0.00", "Ga 0.00 -0.15 3.94", "Ga 0.00 -0.16 -3.94", "Ga 2.03 -3.14 -2.01", "Ga 2.03 -3.14 2.01", "Ga -2.04 -3.14 2.01", "Ga -2.04 -3.14 -2.01", "Ga 2.77 2.63 -1.98", "Ga 2.77 2.63 1.98", "Ga -2.77 2.63 1.98", "Ga -2.77 2.63 -1.98", "Ga 4.32 -0.24 0.00", "Ga -4.33 -0.24 0.00"]}, "in_the_perfect_crystal": {"nearest_atoms": "4 As at 2.46–2.48 Å", "ang_off_its_site": 0.06, "host_atoms_that_moved_over_0.3_bonds": 0, "Lowdin_charge_e": 0.86, "moment_added_to_the_cell_muB": 4.0, "guest's_Hirshfeld_moment_muB": 3.57, "charge_correction_eV": 0.05, "atoms": ["Cr 0.00 0.00 0.00", "As 1.15 -0.86 -2.00", "As -2.31 -0.86 -0.12", "As 1.25 -0.86 1.95", "As 0.03 2.48 -0.05", "Ga -3.43 -0.04 1.90", "Ga 0.07 -0.04 3.93", "Ga -1.12 3.28 1.93", "Ga 3.45 -0.04 -2.03", "Ga 0.03 -0.04 -4.01", "Ga 2.31 3.28 -0.03", "Ga -1.13 3.28 -2.03", "Ga 1.21 -3.28 1.98", "Ga -2.32 -3.28 -0.06", "Ga 3.52 -0.04 2.00", "Ga -3.49 -0.04 -2.06", "Ga 1.18 -3.29 -2.05"]}}, "notes_on_the_results": {"doubts": ["In r²SCAN the clean cell would itself take up charge at that Fermi level, so the neutral line isn't the true reference there.", "So whatever happens over about 5 Å from a core may owe more to the cell than to a lone dislocation."]}, "run_times": ["r²SCAN relaxation of the host alone in the dipole's cell, with a search for lower electronic states, in our DFT code (560 atoms): 49 s on one H200.", "a search of a defect's sites and shapes, with the learned potential PET-OMat, 2 runs (560 to 576 atoms): 190 to 223 s each on 16 vCPUs (AMD EPYC).", "r²SCAN relaxation of the defect in the dipole's cell, with a search for lower electronic states, in our DFT code, 15 runs (560 atoms): 80 to 183 s each on one H100.", "relaxations with a learned potential, and not DFT, 8 runs (560 to 576 atoms): 3 to 8 s each on one shared H100.", "HSE06 single point of the defect in the dipole's cell, with a search for lower electronic states, in our DFT code, 3 runs (560 atoms): 189 to 408 s each on one H100.", "HSE06 single point of the host alone in the dipole's cell, with a search for lower electronic states, in our DFT code (560 atoms): 83 s on one H200.", "r²SCAN relaxation of carriers that the clean core traps, in the dipole's cell, with a search for lower electronic states, in our DFT code (560 atoms): 52 s on one H100.", "r²SCAN relaxation of carriers that the clean core traps, in the dipole's cell, with a search for lower electronic states, in our DFT code (560 atoms): 59 s on one H200.", "dielectric-dependent r²SCAN hybrid single point of the defect in the dipole's cell, with a search for lower electronic states, in our DFT code (560 atoms): 438 s on one H100.", "dielectric-dependent r²SCAN hybrid single point of the host alone in the dipole's cell, with a search for lower electronic states, in our DFT code (560 atoms): 116 s on one H200.", "r²SCAN relaxation of the host alone in the perfect supercell, with a search for lower electronic states, in our DFT code (576 atoms): 41 s on one H100.", "r²SCAN relaxation of the defect in the perfect supercell, with a search for lower electronic states, in our DFT code, 5 runs (576 atoms): 138 to 181 s each on one H200.", "HSE06 single point of the defect in the perfect supercell, with a search for lower electronic states, in our DFT code, 3 runs (576 atoms): 120 to 516 s each on one H200.", "HSE06 single point of the host alone in the perfect supercell, with a search for lower electronic states, in our DFT code (576 atoms): 87 s on one H200.", "HSE06 single point of the defect in the perfect supercell, with a search for lower electronic states, in our DFT code (576 atoms): 365 s on one H100.", "dielectric-dependent r²SCAN hybrid single point of the defect in the perfect supercell, with a search for lower electronic states, in our DFT code (576 atoms): 450 s on one H200.", "dielectric-dependent r²SCAN hybrid single point of the host alone in the perfect supercell, with a search for lower electronic states, in our DFT code (576 atoms): 114 s on one H200."]}